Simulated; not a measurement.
{"formula": "Sb3As", "space_group": "R-3m", "property": "plasma frequency and Fermi velocity", "method": {"name": "r²SCAN+rVV10", "program": "The DFT code and BoltzTraP2 26.3.1", "known_error": "In our tests on 28 metals, its plasma frequencies missed the measured ones by 13% in the median and were mostly too high, most of all in the magnets Fe and FeSn, at 1.7 and 2.6 times the measured."}, "notes": ["BoltzTraP2 interpolated the bands from 12546 irreducible k-points. The sums over the Fermi surface are at 300 K, without spin–orbit coupling. The plasma frequency is Drude's, unscreened. All electrons are taken to have one mean free path λ, which isn't calculated. Correlations that make electrons heavier are left out."], "caution": "Some of these results are doubtful; see the notes after them.", "values": {"plasma_frequency_eV": 7.94, "rms_fermi_velocity_1e5_m_per_s": 12.2, "resistivity_times_mean_free_path_1e-16_ohm_m2": 10.3, "lowest_plasma_frequency_eV": 7.84, "highest_plasma_frequency_eV": 7.99, "resistivity_times_mean_free_path_along_best_axis_1e-16_ohm_m2": 10.2, "resistivity_times_mean_free_path_along_worst_axis_1e-16_ohm_m2": 10.5}, "structure": {"cell": {"a": 4.218, "c": 20.612}, "sites": [["Sb", "3a", 0, 0, 0], ["Sb", "6c", 0, 0, 0.2449], ["As", "3b", 0, 0, 0.5]], "relaxed_in": "r²SCAN+rVV10", "starting_structure": "a calculated one from the Alexandria database"}, "ground_state": {"method": "r²SCAN+rVV10", "program": "dft", "energy_above_hull_meV_per_atom": 73, "magnetic_order": "none"}, "notes_on_the_results": {"notes": ["The plasma frequency is 7.99 eV in the ab plane and 7.84 along c, with a root mean square of 7.94. On their own k-mesh, these sums have 0.43 states per eV and atom at the Fermi level.", "The resistivity times λ is 10.2 × 10⁻¹⁶ Ω m² in the ab plane and 10.5 along c, with a harmonic mean of 10.3.", "These figures aren't quite converged: between the two densest k-meshes that were used, the lowest, the middle and the highest plasma frequency differ by 0.41, 0.47 and 0.47 eV, and their root mean square by 6%.", "The remaining notes are on the crystal's structure and ground state.", "Another structure of this formula, one from Alexandria in space group Pmm2, lies 38 meV per atom below the crystal."]}, "run_times": {"this_property": ["r²SCAN+rVV10 single point with band energies, 2 runs (4 atoms, 500 k-points): 10 s (bands at 98 k-points) and 12 s (bands at 213 k-points) on 4 vCPUs (Intel Xeon).", "r²SCAN+rVV10 single point with band energies, 13 runs (4 atoms, 500 k-points): from 4 s (bands at 320 k-points) to 31 s (bands at 3,136 k-points) on 16 vCPUs (Intel Xeon), summing to 3.3 min.", "BoltzTraP2, band interpolation and Boltzmann transport, 4 runs (4 atoms, 4 bands): from 9 s (98 irreducible k-points) to 14 s (1,513 irreducible k-points) on 4 vCPUs (AMD EPYC), summing to 43 s.", "BoltzTraP2, band interpolation and Boltzmann transport, 2 runs (4 atoms, 4 bands): 69 s (4,336 irreducible k-points) and 9.7 min (12,546 irreducible k-points) on 32 vCPUs (AMD EPYC).", "Together these used 6.7 vCPU-hours."]}}